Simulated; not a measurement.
{"property": "adsorption energy", "adsorbate": "CoCp(CO)2", "adsorbate_name": "dicarbonyl(cyclopentadienyl)cobalt", "adsorbate_formula": "C7H5CoO2", "surface": "bare monoclinic HfO₂(001)", "series": ["Adsorption of CoCp(CO)2 on monoclinic HfO₂(001), changing how the surface is ended"], "definition": "The energy of the slab with one adsorbate, less those of the relaxed clean slab and the free adsorbate, so that a negative one means binding. It has no zero-point, thermal or spin–orbit term.", "method": "Plane-wave PAW DFT, with a dipole correction and Gaussian smearing of 0.01 eV, extrapolated to none. r²SCAN+rVV10 relaxed the slabs at a cutoff of 570 eV with the Γ point. rev-vdW-DF2, RPBE-D3, HSE06-D3 and ωB97M-V are self-consistent single points on those structures, at 510 eV (570 for ωB97M-V). D3 is the dftd3 library's, with zero damping for RPBE and Becke–Johnson damping for HSE06. The free adsorbate is in a box, at Γ, relaxed from a conformer that the learned potential OrbMol chose. The DFT code's cutoffs are the middle of a smooth edge, and its single points have its search for lower electronic states. The slab's runs have no spin, and that with the adsorbate was tested for a magnetic state.", "slab": "The slab was cut from the bulk crystal, with 4 trilayers, of which the lowest is held. Its back is bare and relaxed. Its cell has 64 O and 32 Hf, and one adsorbate on one side, which is 0.95 per nm².", "search": "The learned potential PET-MAD with D3 and another learned potential proposed poses from 240 starts and 48 further moves. DFT took a few steps in 14 trials, and went on to relax 2. The search was for the whole molecule, and didn't look for its reactions, whose products may lie much lower. A further search with PET-MAD, from 80 more starts, let the molecule's ligands slip on its metal, and DFT's trials include its best whole poses. Starts were put in contact, so a barrier may lie between the gas and a structure here.", "known_errors": "Against 25 measured energies of small molecules on bare MgO, TiO₂ and ZnO, r²SCAN+rVV10 passed our check. It missed them by 0.12 eV on average (20% of their mean), always binding too strongly, and changes between like cases by 0.08 eV (23%). The other methods' errors in the energies were 9% in rev-vdW-DF2, 17% in RPBE-D3, 24% in HSE06-D3 and 19% in ωB97M-V. None of those adsorbates had Co, so this case counts as unchecked. In 76 adsorptions of molecules on silicon and, less often, its oxide and nitride, mostly weak ones, the mean differences from our values corrected to CCSD(T) were 8% (0.05 eV) for r²SCAN+rVV10, 10% for rev-vdW-DF2, 12% for ωB97M-V, 15% for RPBE-D3 and 17% for HSE06-D3. In 70 random cases, two searches that were at least as thorough as this one differed by over 0.05 eV in five (by up to 1.2 eV, or about 50%), and in a sixth only one of them found a minimum with the molecule whole. So a lower structure is missed in a few per cent or more. In 25 cases, 1.3 to 2 times the area moved the energy by 0.02 eV on average (1%), and 0.19 at most. In 27 cases on nine crystalline faces, a slab half as thick again moved it by 0.01 eV on average (1%) and 0.08 at most, but on rutile TiO₂(110) the thickness moved it by up to 0.3 eV (12%).", "notes": ["The energies here count from a higher, metastable form."], "adsorption_energy_eV": {"r²SCAN+rVV10": -2.58, "rev-vdW-DF2": -1.89, "RPBE-D3": -0.93, "HSE06-D3": -2.64, "ωB97M-V": -2.52}, "agreement": "The 5 functionals agree on the sign. They span 1.71 eV, or 66% of r²SCAN+rVV10's value.", "in_r²SCAN+rVV10": {"geometry": {"about": "A bond here is a distance within 0.4 Å of the sum of two covalent radii, or 0.3 Å with H.", "binding": "1 of its O is bonded to 1 Hf of the surface; 1 of its O is bonded to 2 Hf of the surface; its Co is bonded to 2 Hf of the surface; 2 of its C are each bonded to 1 O of the surface. Within the slab 1 Hf–O bond opened and 2 Hf–O bonds formed.", "bonds_to_the_surface": {"adsorbate O (which had bonds to 1 C) to surface Hf (which had bonds to 5 O)": {"ang": [2.06, 2.23], "bond_index_ICOBI": [0.6, 0.36]}, "adsorbate O (which had bonds to 1 C) to surface Hf (which had bonds to 6 O)": {"ang": [2.23], "bond_index_ICOBI": [0.34]}, "adsorbate Co (which had bonds to 7 C) to surface Hf (which had bonds to 6 O)": {"ang": [2.91], "bond_index_ICOBI": [0.33]}, "adsorbate C (which had bonds to 1 Co and 1 O) to surface O (which had bonds to 2 Hf)": {"ang": [1.34, 1.35], "bond_index_ICOBI": [1.12, 1.13]}, "adsorbate Co (which had bonds to 7 C) to surface Hf (which had bonds to 5 O)": {"ang": [3.1], "bond_index_ICOBI": [0.2]}}, "height_of_its_lowest_O_over_the_outermost_O_ang": 0.38, "its_most_changed_bonds_free_and_adsorbed_ang": {"C–O": [[1.15, 1.314], [1.15, 1.281]], "Co–C": [[1.714, 1.846], [1.716, 1.797], [2.052, 2.089], [2.092, 2.123]], "C–C": [[1.437, 1.414], [1.405, 1.422], [1.423, 1.433], [1.441, 1.434]]}, "largest_move_in_the_slab_but_for_H_ang": {"O": 1.85}, "shortest_distance_to_its_periodic_images_ang": 5.51}, "parts_of_the_energy_eV": {"straining_the_slab": 4.41, "straining_the_adsorbate": 4.04, "between_its_periodic_images_without_the_slab": -0.01, "joining_the_two_in_those_shapes": -11.02}, "rVV10's_term_within_the_whole_eV": -0.82, "bader_charges_e": {"net_on_the_adsorbate's_atoms": -0.1, "at_its_closest_bonds_before_and_after": {"adsorbate O (which had bonds to 1 C)": [-1.19, -1.28], "surface Hf (which had bonds to 6 O)": [2.67, 2.66], "adsorbate C (which had bonds to 1 Co and 1 O)": [0.97, 1.18], "surface O (which had bonds to 2 Hf)": [-1.32, -1.28]}}, "dipole_of_the_free_adsorbate_debye": 3.1, "shift_of_the_vacuum_level_on_adsorption_eV": -0.53, "other_relaxed_structures": [{"binding": "2 of its O are each bonded to 2 Hf of the surface; 1 of its C is bonded to 1 O of the surface; 1 of its C is bonded to 1 Hf of the surface.", "closest_bonds": ["adsorbate O (which had bonds to 1 C) to surface Hf (which had bonds to 5 O), 2.29 Å", "adsorbate C (which had bonds to 1 Co and 1 O) to surface O (which had bonds to 2 Hf), 1.33 Å"], "energy_from_the_same_zero_eV": -2.27}], "structure": {"about": "In Å, from the slab's nearest atom, with z along the outward normal.", "cell_ang": [[10.179, 0.0, 0.0], [0.0, 10.368, 0.0], [0.0, 0.0, 31.0]], "adsorbate": ["Co -2.00 -1.66 0.97", "C -1.55 -1.39 2.98", "C -2.72 -2.17 2.85", "C -2.38 -3.36 2.13", "C -0.99 -3.31 1.84", "C -0.48 -2.09 2.34", "H -1.49 -0.42 3.45", "H -3.71 -1.91 3.21", "H -3.04 -4.20 1.95", "H -0.43 -4.06 1.32", "H 0.53 -1.75 2.23", "C -3.65 -1.39 0.31", "O -4.28 -0.25 0.17", "C -1.29 -0.07 0.36", "O -1.93 1.04 0.25"], "nearest_atoms_of_the_slab": ["O 0.00 0.00 0.00", "O -4.46 -2.39 -0.07", "Hf -3.53 1.53 -0.95", "Hf -5.78 -0.92 -1.34", "O 0.94 -2.94 -0.27", "O -1.81 -5.15 -0.39", "O -4.16 0.08 -2.33", "Hf -0.19 -1.70 -1.31", "O -2.17 2.71 -1.83", "Hf -3.04 -3.77 -1.05", "O -7.04 0.25 -0.46", "O 0.53 2.82 -0.13", "O -4.68 2.79 -0.08", "O -1.41 -0.39 -2.90", "O -1.69 -2.87 -2.10", "O -4.25 -2.69 -2.71", "Hf 1.56 1.39 -1.04", "Hf -0.63 3.91 -1.30", "O 1.05 -0.24 -2.34", "Hf 2.18 -4.02 -1.32"]}}, "orbital_levels_from_the_vacuum_eV": {"about": "A thin slab's edges differ from a thick crystal's, and may be those of either face. An empty level within 1.2 eV of the vacuum is left out.", "r²SCAN+rVV10": {"clean_slab_over_the_whole_zone": {"highest_filled": -7.39, "lowest_empty": -3.16}, "free_adsorbate": {"highest_filled": -5.24, "lowest_empty": -2.22}, "with_the_adsorbate_on_the_mesh": {"highest_filled": -5.21, "lowest_empty": -2.62, "shares_of_those_on_the_adsorbate": [0.8, 0.0]}}, "HSE06": {"clean_slab_over_the_whole_zone": {"highest_filled": -8.09, "lowest_empty": -2.76}, "free_adsorbate": {"highest_filled": -5.78, "lowest_empty": -1.35}, "with_the_adsorbate_on_the_mesh": {"highest_filled": -5.73, "lowest_empty": -2.31, "shares_of_those_on_the_adsorbate": [0.76, 0.0]}}}, "runs_below": "They are those on the slab with its adsorbate, and any that ran out of memory. The references' had like inputs, and are left out with their warnings. The first steps were stopped after six on purpose, which the DFT code can call a failure.", "run_times": ["relaxations with a learned potential, and not DFT (111 atoms): 21 s on one shared H100.", "search for poses with the learned potential PET-MAD-S 1.6.0 and D3, 2 runs (111 atoms): 845 to 1,366 s each on 16 vCPUs (Intel Xeon).", "r²SCAN+rVV10 first steps from several poses in the DFT code, 4 runs (111 atoms): 462 to 798 s each on 8 vCPUs (AMD EPYC, Intel Xeon).", "r²SCAN+rVV10 relaxation, 2 runs (111 atoms): 136 to 352 s each on 8 vCPUs (AMD EPYC, Intel Xeon).", "r²SCAN+rVV10 single point, 2 runs (111 atoms): 653 to 808 s each on 8 vCPUs (AMD EPYC, Intel Xeon).", "rev-vdW-DF2 and RPBE single points (111 atoms): 44 s on 8 vCPUs (AMD EPYC).", "HSE06 single point (111 atoms): 736 s on 8 vCPUs (AMD EPYC).", "run in the DFT code that needed more memory: 1,367 s on 8 vCPUs (Intel Xeon).", "ωB97M-V single point (111 atoms): 3,078 s on 16 vCPUs (Intel Xeon)."]}